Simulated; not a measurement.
{"formula": "ScHf2Co9", "space_group": "R-3m", "property": "magnetocrystalline anisotropy and orbital moments", "method": {"name": "r²SCAN with spin–orbit coupling, by second variation with a local stand-in for r²SCAN's exchange–correlation kernel in the spins' response", "program": "dft", "known_error": "On 20 ferromagnetic metals in our tests, given their measured structures and orders, it had the measured easy direction for 15 and the anisotropy constant within a factor of two for 10, but another order can reverse its sign."}, "notes": ["Orbital moments are means over a site's atoms, within atomic spheres, in second variation, and positive where parallel to the atom's spin.", "The anisotropy field is 2K/M, the magnetic hardness is √(K/μ₀M²), and the bound on the energy product is for a coercivity as large as that field.", "The finest k-mesh has 6,912 points, with 95 empty bands and a smearing of 0.1 eV.", "The anisotropy is for 0 K, and includes the dipolar energy. We haven't tested the orbital moments against measurements.", "An element's sites are numbered as they come in the structure.", "The remaining notes are on the crystal's structure and ground state.", "r²SCAN puts the magnetic metals Cr, Fe and Co too low in energy beside many of their compounds, so one that has been made can seem unstable, most of all where that element is among its competing phases.", "r²SCAN can give a metal moments that are too large, or that the real one lacks, and can choose the wrong order."], "caution": "Some of these results are doubtful; see the notes after them.", "values": {"anisotropy_constant_MJ_per_m3": 1.62, "anisotropy_energy_meV_per_magnetic_atom": 0.18, "easy_axis": "c", "direction_is_clear_of_the_k_point_error": true, "anisotropy_field_T": 4.8, "magnetic_hardness_parameter": 1.67, "bound_on_the_energy_product_kJ_per_m3": 146, "spin_magnetisation_T": 0.86, "orbital_moments_μB": {"spins along c": {"Sc": -0.023, "Hf": -0.037, "Co1": 0.115, "Co2": 0.124, "Co3": 0.083}, "spins along a": {"Sc": -0.014, "Hf": -0.028, "Co1": 0.087, "Co2": 0.072, "Co3": 0.086}}}, "structure": {"cell": {"a": 4.821, "c": 23.574}, "sites": [["Sc", "3a", 0, 0, 0], ["Hf", "6c", 0, 0, 0.1403], ["Co", "3b", 0, 0, 0.5], ["Co", "6c", 0, 0, 0.332], ["Co", "18h", 0.167, 0.833, 0.2496]], "relaxed_in": "r²SCAN", "starting_structure": "a calculated one from the Alexandria database"}, "ground_state": {"method": "r²SCAN", "program": "dft", "energy_above_hull_meV_per_atom": 44, "magnetic_order": "ferromagnetic"}, "notes_on_the_results": {"notes": ["Spin–orbit coupling is added to the collinear state by second variation. In r²SCAN the spin moments within atomic spheres are Sc −0.33, Hf −0.34, Co1 1.52, Co2 1.81, Co3 1.56 μB. The magnetic atoms are taken to be those of Co1, Co2 and Co3.", "The easy axis is c. Spins at right angles to it, along a, cost 0.178 meV per magnetic atom more, so K = 1.62 MJ/m³, to within about 0.16 from the k-points and their smearing.", "In meV per magnetic atom, the energy along a less that along c is made of +0.167 from spin–orbit coupling in second variation and +0.010 from the dipolar fields of every atom's moment (without a sample's shape). Half the change in each element's spin–orbit energy is Sc +0.002, Hf −0.062, Co +0.216. That splits what two elements cause together equally between them, and would add up to the first part if second order were exact.", "The DFT code's own check of how the spins respond is poor here, so second variation may be far off a self-consistent result."]}, "run_times": {"this_property": ["r²SCAN single point with force-theorem magnetic anisotropy, 3 runs (12 atoms, 256 k-points, spin-polarised): from 44 s to 4.8 min (6,912-point k-mesh for the non-self-consistent bands) on 16 vCPUs (AMD EPYC), summing to 7.3 min.", "pymatgen, Ewald sums of magnetic dipoles: 1 s on 4 vCPUs (AMD EPYC).", "Together these used 2.0 vCPU-hours."]}}